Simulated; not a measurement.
{"material": "A free film of monoclinic (P2₁/c) Hf0.5Zr0.5O2 with (100) faces, 3 layers of cations thick, at its crystal's own lattice, bare", "series": ["A free film of Hf0.5Zr0.5O2 with faces that come from the fluorite cube's {100}, 3 layers of cations thick, at its crystal's own lattice, bare. What changes is the phase and its face.", "A free film of monoclinic (P2₁/c) Hf0.5Zr0.5O2 with (100) faces, at its crystal's own lattice, bare. What changes is the thickness.", "A free film of a compound in the phase monoclinic (P2₁/c) with (100) faces, 3 layers of cations thick, at its crystal's own lattice, bare. What changes is the compound."], "method": "Plane-wave PAW DFT in VASP 6.6.1, with static nuclei and a 600 eV cutoff, on a neutral periodic film of Hf3Zr3O12 with 14 Å of vacuum and a dipole correction. It was cut from the crystal's r²SCAN+rVV10 structure (indexed on a cell of 5.107, 5.209 and 5.268 Å at 90.0°, 99.2° and 90.0°), with a face of 5.209 × 5.268 Å at 90.0°. Hf and Zr fill alternate planes, which cross the film. Energies are on a 2×2 k-mesh that is shifted off Γ. Levels are on a 2×2 one with Γ, which can miss a band's edge, and so are HSE06's energies, as differences from r²SCAN+rVV10's. One-shot HSE06 is HSE06's energy and levels on r²SCAN+rVV10's orbitals, without self-consistency. There is no vibrational energy, substrate or electrode. The learned potential PET-MAD, with an electrostatic term of ours, relaxed 346 arrangements of a face on 1 cut between the layers of cations, with the inside held, and then 38 whole films. It also relaxed 1 start made from the forms that like films take at another thickness or strain, in a smaller cell or in a like compound, or from its own with Hf and Zr exchanged. With steps from PET-MAD, r²SCAN+rVV10 relaxed 4 structures, and this is the lowest that keeps the phase. The others ended +0.15, +0.16 and -2.08 eV from it. No larger cell was searched, and no other phase unless this film or a like one fell into it. Every atom was free, with no symmetry. The other functionals' values are single points on that structure and on its crystal's. By our own marks, a film keeps its phase if at most a twentieth of its middle layers' bonds break, as few are new, and as vectors they lie within 0.42 Å of the crystal's on average. A bond that moves by over 1.2 Å counts as broken.", "known_errors": ["r²SCAN+rVV10's bare surface energies, as means over Wulff shapes, against 17 measured on oxides, nearly all by calorimetry on powders: 28% off on average (our mark is 25%), and 7 are too large in size; the changes between them are 79% off (mark 50%), and 37 of 49 go the right way. This missed our marks. The measurements disagree too: monoclinic ZrO2 has 3.45 J/m² by its heat of solution (Radha et al., 2009), and 1.93 by that of adsorbing water (Drazin and Castro, 2015).", "r²SCAN+rVV10's shifts of the outer atoms, against 18 from diffraction on TiO2, Al2O3, MgO and ZnO: 64% off on average (our mark is 40%), and 12 are too large in size; 16 of 18 have the right sign. This missed our marks.", "The crystals' ionisation energies in HSE06, one-shot or self-consistent, against 9 from photoemission on oxides and GaN: 7% off on average (our mark is 10%), and 3 are too large in size; the changes between them are 71% off (mark 50%), and 24 of 27 go the right way. This missed our marks.", "A search with twice the effort, from another seed, found a lower form, by over 0.02 J/m², in 0 of 40 bare films that keep their phase. The largest gain was 0.00 J/m², or 0% of their mean surface energy.", "The records give the forms so found, but a film with no such start may have missed as much.", "In PBEsol, Quantum ESPRESSO's energies for each area differ from VASP's by 1.1% on average, in 82 of our bare films.", "On average over the 306 of our bare Hf0.5Zr0.5O2 films that had both, one-shot HSE06 differs from self-consistent HSE06 by 0.2% in the energy for each area, +0.05 eV (+0.6%) in the ionisation energy and +0.13 eV (+2.4%) in the gap."], "doubts": ["Some of these results are doubtful; see the notes after them."], "thickness_at_the_crystal's_density_nm": 0.76, "r²SCAN+rVV10_phase": "Of the 28 bonds that its middle has as cut, it has broken 0, and it has made 0 new. As vectors they lie 0.18 Å from the crystal's. The coordination there is 6.6. So it keeps its phase. It is only metastable, as another film that was found lies 2.08 eV a cell (346 meV per cation) lower in r²SCAN+rVV10, at the same lattice. Of the 28 bonds that that one's middle has as cut, it has broken 12, and it has made 2 new. As vectors they lie 1.02 Å from the crystal's. The coordination there is 5.7. So it has left its phase, as it was cut. Of the compound's crystals that we calculated, each turned and strained to fit, the nearest to its middle is tetragonal (P4₂/nmc), with the atoms a root-mean-square 0.35 Å off, and the next is non-polar orthorhombic (Pbcn), at 0.48 Å. That is no close fit.", "energies": {"about": "The film's energy over that of its crystal, for the area of its two faces, so it's their mean.", "surface_energy_J_per_m2": {"r²SCAN+rVV10": 2.418, "r²SCAN": 2.193, "PBEsol": 2.077, "LDA": 2.311, "one-shot HSE06": 2.072, "HSE06": 2.068, "spread_as_percent_of_the_main_value": 14}, "the_compound's_usual_phase": "monoclinic (P2₁/c)", "the_film's_energy_over_that_phase's_crystal_meV_per_cation": {"r²SCAN+rVV10": 1380.3, "r²SCAN": 1251.8, "PBEsol": 1185.6, "LDA": 1319.7, "one-shot HSE06": 1182.7, "HSE06": 1181.0}}, "r²SCAN+rVV10_stress": {"about": "The film's stress beyond its crystal's, as the mean of its two faces. It's positive where a face would shrink, and x is along the cell's first axis.", "surface_stress_N_per_m": {"xx": 1.98, "yy": -1.51, "xy": 0.09}}, "levels_eV": {"the_top's_vacuum_over_the_bottom's": {"r²SCAN+rVV10": -1.15, "r²SCAN": -1.16, "PBEsol": -1.06, "LDA": -1.06, "HSE06": -1.21}, "about_the_edges": "Against the vacuum beside each face. The film's own edges are its last filled and first empty levels, wherever in the film they lie. The crystal's edges are those of the bulk, placed by the mean potential at the middle layers' cations, so they leave out surface states and confinement.", "the_film's_own_edges": {"r²SCAN+rVV10": {"top": {"ionisation_energy": 5.7, "electron_affinity": 2.46}, "bottom": {"ionisation_energy": 6.85, "electron_affinity": 3.61}, "gap": 3.24}, "one-shot HSE06": {"top": {"ionisation_energy": 6.47, "electron_affinity": 2.17}, "bottom": {"ionisation_energy": 7.62, "electron_affinity": 3.32}, "gap": 4.3}, "HSE06": {"top": {"ionisation_energy": 6.39, "electron_affinity": 2.19}, "bottom": {"ionisation_energy": 7.6, "electron_affinity": 3.41}, "gap": 4.19}}, "the_crystal's_edges": {"r²SCAN+rVV10": {"top": {"ionisation_energy": 6.83, "electron_affinity": 2.56}, "bottom": {"ionisation_energy": 7.98, "electron_affinity": 3.72}, "gap": 4.27}, "one-shot HSE06": {"top": {"ionisation_energy": 7.56, "electron_affinity": 2.11}, "bottom": {"ionisation_energy": 8.72, "electron_affinity": 3.27}, "gap": 5.45}, "HSE06": {"top": {"ionisation_energy": 7.52, "electron_affinity": 2.17}, "bottom": {"ionisation_energy": 8.74, "electron_affinity": 3.38}, "gap": 5.35}}}, "r²SCAN+rVV10_structure": {"about": "Coordinations are Hoppe's effective ones, with their weighted bond lengths. An anion's charge is Bader's, with its hydrogens'. A face's anions are those down to 1.2 Å under its outer layer of cations.", "space_group_within_0.05_A": "P1", "its_cut_leaves_two_like_faces": false, "the_crystal": {"coordination": 6.7, "bond_A": 2.134, "bader_charge_e": 2.66, "anions": ["4 O on 3 cations at 2.09 Å, -1.31 e", "4 O on 4 cations at 2.20 Å, -1.36 e"]}, "layers_of_cations_from_the_top": {"coordination": [4.5, 6.6, 5.3], "bond_A": [2.021, 2.132, 2.082], "bader_charge_e": [2.58, 2.65, 2.58]}, "spacings_between_them_A": [2.691, 2.235], "their_changes_from_the_crystal's_percent": [-3.6, -0.7], "each_face's_anions_and_any_foreign_ones_inside": {"top": ["2 O on 2 cations at 1.98 Å, -1.26 e", "2 O on 3 cations at 2.16 Å, -1.36 e"], "bottom": ["2 O on 2 cations at 1.97 Å, -1.21 e", "2 O on 4 cations at 2.26 Å, -1.37 e"]}, "cell_A": [[5.209, 0.0, 0.0], [0.0, 5.268, 0.0], [0.0, 0.0, 20.7]], "fractional_positions": {"O": "0.8162 0.7142 0.6614; 0.6995 0.2159 0.6607; 0.1557 0.0793 0.5865; 0.3450 0.5768 0.5859; 0.6490 0.9299 0.5377; 0.8511 0.4338 0.5371; 0.2598 0.3314 0.4575; 0.2444 0.8277 0.4573; 0.7618 0.7942 0.4246; 0.7413 0.2986 0.4243; 0.1759 0.2503 0.3389; 0.3121 0.7486 0.3386", "Zr": "0.5227 0.9190 0.6275; 0.9669 0.0726 0.4958; 0.4334 0.0535 0.3852", "Hf": "0.9935 0.4203 0.6237; 0.5343 0.5769 0.4954; 0.0623 0.5522 0.3900"}}, "notes_on_the_results": {"doubts": ["Any faces with which it leaves its phase are passed over, so its faces needn't be those that it has at other thicknesses.", "No barrier towards the lower film was calculated, so this one may only rest on a shoulder on the way there."]}, "run_times": ["a crystal's r²SCAN+rVV10 relaxation in VASP, with steps from PET-MAD, 5 runs (12 to 24 atoms): 246 to 776 s each on 16 vCPUs (AMD EPYC, Intel Xeon).", "a search of the faces with the learned potential PET-MAD, 2 runs (18 atoms): 159 to 247 s each on 16 vCPUs (AMD EPYC, Intel Xeon).", "a film's r²SCAN+rVV10 relaxation in VASP, with steps from PET-MAD, 4 runs (18 atoms): 233 to 337 s each on 8 vCPUs (AMD EPYC).", "relaxations with the learned potential PET-MAD (18 atoms): 35 s on 8 vCPUs (AMD EPYC).", "a film's single points in VASP, in r²SCAN+rVV10, r²SCAN, PBEsol and the LDA, with Bader's charges by critic2 (18 atoms): 311 s on 8 vCPUs (AMD EPYC).", "a film's one-shot HSE06 single point in VASP, after one in r²SCAN+rVV10 (18 atoms): 132 s on 16 vCPUs (AMD EPYC).", "a film's HSE06 single point in VASP, after one in r²SCAN+rVV10 (18 atoms): 887 s on 16 vCPUs (AMD EPYC).", "a crystal's single points in VASP, in r²SCAN+rVV10, r²SCAN, PBEsol and the LDA, with Bader's charges by critic2 (12 atoms): 189 s on 8 vCPUs (AMD EPYC).", "a crystal's one-shot HSE06 single point in VASP, after one in r²SCAN+rVV10, 2 runs (12 atoms): 116 to 210 s each on 8 vCPUs (AMD EPYC).", "a crystal's HSE06 single point in VASP, after one in r²SCAN+rVV10 (12 atoms): 523 s on 16 vCPUs (Intel Xeon).", "a crystal's single points in VASP, in r²SCAN+rVV10, r²SCAN, PBEsol and the LDA, with Bader's charges by critic2 (12 atoms): 322 s on 16 vCPUs (AMD EPYC).", "a crystal's HSE06 single point in VASP, after one in r²SCAN+rVV10 (12 atoms): 929 s on 32 vCPUs (AMD EPYC)."]}